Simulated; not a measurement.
{"formula": "Ca2(C2O4)Cl2·2H2O", "space_group": "C2/m", "property": "point defect", "of": {"defect": "Ca vacancy"}, "method": {"name": "r²SCAN supercell at one k-point, searched from several starting structures in PBEsol, corrected for its size, and set against HSE06's band edges", "program": "VASP 6.6.1, with our DFT code for the band edges and the permittivity, and pydefect 0.10.1 for the correction"}, "notes": ["Charges from +4 to −2 were calculated, in a supercell of 64 atoms whose images lie 9.8 Å apart. There, at one mean-value k-point, away from Γ, VASP relaxed 22 defect structures with PBEsol, and then, with r²SCAN, the best at each charge that the defect held. A relaxation stops, often at its first step in the second functional, once it is predicted to gain under 4 meV more in the first or 8 meV in the second, and that gain is counted. One that runs out of steps may have up to 50 meV left. The size correction (after Kumagai and Oba) uses a static permittivity of 5.9 to 6.7 by axis.", "The remaining notes are on the crystal's structure and ground state.", "The gap in r²SCAN is typically 20 to 30% too narrow, by our tests."], "caution": "Some of these results are doubtful; see the notes after them.", "structure": {"cell": {"a": 9.779, "b": 7.346, "c": 6.931, "beta": 130.84}, "sites": [["Ca", "4i", 0.1364, 0, 0.8866], ["H", "8j", 0.0903, 0.2722, 0.5282], ["C", "4g", 0, 0.3942, 0], ["O", "4h", 0, 0.1895, 0.5], ["O", "8j", 0.1108, 0.3178, 0.9916], ["Cl", "4i", 0.2362, 0, 0.3784]], "relaxed_in": "r²SCAN", "starting_structure": "a measured one from the Crystallography Open Database"}, "values": {"host_band_gap_eV": 5.26, "stable_charges": [0, -2], "further_charges_may_be_stable": true, "transition_levels": [{"charges": "0/-2", "above_valence_band_eV": 2.84, "below_conduction_band_eV": 2.41}], "formation_energy_with_fermi_level_at_valence_band_top_eV": {"0": 2.71, "-1": 6.2, "-2": 8.4}, "formation_energy_with_fermi_level_in_mid_gap_eV": 2.71, "growth_for_these_energies": {"chemical_potentials_from_elements_at_0_K_eV": {"Ca": -6.03}, "in_equilibrium_with": ["elemental C", "solid CO₂ from the Materials Project", "solid CaCO₃ from the Materials Project", "solid CaCl₂·4H₂O from the Materials Project", "solid CaCl₂·2H₂O (structure by analogy)"]}}, "ground_state": {"method": "r²SCAN", "program": "our DFT code", "energy_above_hull_meV_per_atom": 2, "magnetic_order": "none"}, "notes_on_the_results": {"notes": ["Aligned by the mean electrostatic potential, HSE06's valence-band top lies 0.71 eV below r²SCAN's, and its conduction-band bottom 0.50 eV above r²SCAN's, whose gap is 4.06 eV with the supercell's settings. Unless it is said below, a deep level stays put while those edges move, so its depth changes by that edge's shift.", "The level (0/−2) takes more than one electron at once (negative U), and there the charge −1 lies 0.65 eV higher.", "At a charge of 0, its 6 nearest O (at first 2.43 to 2.51 Å away) move about 0.1 Å outwards, and its 2 nearest Cl (at first 2.81 to 2.87 Å away) move about 0.2 Å outwards. At a charge of +2, one H atom nearby moves 1.3 Å towards the site, and then has 1 O at 0.97 Å. At a charge of −2, its 6 nearest O (at first 2.43 to 2.51 Å away) move about 0.15 Å outwards, and its 2 nearest Cl (at first 2.81 to 2.87 Å away) move about 0.25 Å outwards. At a charge of +4, its 6 nearest O (at first 2.43 to 2.51 Å away) move by under 0.05 Å on average, and its 2 nearest Cl (at first 2.81 to 2.87 Å away) move about 0.1 Å outwards.", "By these energies the crystal can't form from Cl₂, H₂ and O₂ at 1000 K and 1 bar (−1.20 eV for Cl, −0.71 eV for H and −1.10 eV for O), so, of the growths that its competing phases allow, the one that needs the least of those gases is taken, whether or not it is the best. These energies put the crystal 2 meV per atom above its competing phases of other formulas, which is within the functional's error, so it is taken as level with them, which narrows the chemical potentials' range or fixes them.", "At a charge of +4, +3 and 0 at least one starting structure didn't settle, or rearranged the whole cell, and is left out.", "At a charge of +4, but for the move of the valence-band top to HSE06's, holes are bound hardly more deeply than in the perfect crystal, if at all, and may lie on the host. So that charge isn't counted. At a charge of +2, but for the move of the valence-band top to HSE06's, holes are bound hardly more deeply than in the perfect crystal, if at all, and may lie on the host. So that charge isn't counted. Two or more of the vacancy's holes can bond the anions around it in many ways, and the search began from few of those. In our tests on cations' vacancies a wider one lowered some states by over 1 eV, and changed the stable charges of 25 of 38, mostly by adding a positive one low in the gap. So at the charges that hold that many holes the energy may be too high, and a stable charge or a level may be missing or wrong. Whether a charge more positive than 0 is stable isn't known, since that turns on an energy that this method can't give.", "These numbers aren't settled, and are only for information. With the Fermi level at the valence-band top, the formation energy came out at −3.56 eV at a charge of +4, −1.24 eV at +3, −0.77 eV at +2 and 2.73 eV at +1. Counted from the valence-band top, the runs put the level (+4/+2) at 1.39 eV and the level (+2/0) at 1.74 eV.", "With the Fermi level less than 1.06 eV below the conduction-band bottom its energy is below zero, so it would form until it had pushed the Fermi level back.", "The size correction reaches 1.9 eV, so the energy at a charge of −2 is less sure. Only the nearest neighbours are listed, so longer bonds may be left out. HSE06 often makes so wide a gap too narrow, by a few tenths of an eV or, in the widest, by over 2 eV, so levels may lie further from one edge or both than is given, and one just inside the true gap may be missed. The edges' error also passes into the formation energies of charged states, and of those with a shallow or localised carrier."], "on_the_method": {"known_error": "This sort of defect wasn't checked systematically, but donors' levels deeper than 0.1 eV were 0.4 eV from measured ones on average, and anion vacancies' 0.6 eV; formation energies were 0.5 eV off for Schottky and Frenkel pairs, nearly all in halides, and a like calculation of neutral oxygen vacancies was 0.8 eV off."}}, "run_times": {"this_property": ["Our DFT code, r²SCAN single point (16 atoms, 45 k-points): 8 s on 4 vCPUs (AMD EPYC).", "Our DFT code, HSE06 single point with band energies (16 atoms, 3×3×3 k-mesh, bands at 5 k-points): 40 s on 16 vCPUs (AMD EPYC).", "Our DFT code, r²SCAN single point with band energies (16 atoms, 100 k-points, bands at 4 k-points): 12 s on 4 vCPUs (AMD EPYC).", "Our DFT code, r²SCAN DFPT Γ-point phonons, permittivity and Born charges with their ground state (16 atoms, 45 k-points, further k-points of its own for the field's response): 18 s on 16 vCPUs (AMD EPYC).", "pydefect, finite-size charge corrections, 27 runs: 2 to 3 s each on 4 vCPUs, summing to 60 s.", "Its runs, timed or not, include those on the perfect crystal, and any on an element, but not those behind its hull of competing phases."]}}